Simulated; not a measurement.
{"formula": "Ni2Pt6Ga", "space_group": "C2/m", "property": "Bader charges", "method": {"name": "r²SCAN, with Bader's analysis of the density", "program": "our DFT code", "known_error": "In our tests on over 100 crystals, our DFT code's and VASP's mean charges of an element differed by 0.01 e in the median, and by about 0.3 e at most, in perchlorates, where our DFT code's match a calculation with all the electrons."}, "notes": ["Sites are numbered by element in the order of the structure's list, and are given only where an element's atoms differ by 0.05 e or more.", "A Bader charge is not an oxidation state: in a salt it's usually smaller, and in an alloy it also counts how the atoms share the space.", "Our own script averages the atoms' charges, and gives any maximum of the density on a bond between two like atoms of a non-metal or metalloid to those atoms.", "Electrons between the atoms, as in an electride, count as an atom's unless the density has a maximum there.", "The values leave out spin–orbit coupling.", "The remaining notes are on the crystal's structure and ground state.", "r²SCAN can give a metal moments that are too large, or that the real one lacks, and can choose the wrong order."], "structure": {"cell": {"a": 8.481, "b": 3.894, "c": 8.064, "beta": 105.42}, "sites": [["Ni", "4i", 0.3237, 0, 0.7689], ["Pt", "4i", 0.0057, 0, 0.3179], ["Pt", "4i", 0.3362, 0, 0.4466], ["Pt", "4i", 0.339, 0, 0.1004], ["Ga", "2a", 0, 0, 0]], "relaxed_in": "r²SCAN", "starting_structure": "a calculated one from the Alexandria database"}, "values": {"mean_charges_e": {"Ni": 0.48, "Pt": -0.32, "Ga": 0.96}, "charges_of_unlike_sites_e": {"Pt1": -0.32, "Pt2": -0.17, "Pt3": -0.47}, "mean_basin_volumes_Å3": {"Ni": 10.1, "Pt": 16.4, "Ga": 10.1}}, "ground_state": {"method": "r²SCAN", "program": "our DFT code", "energy_above_hull_meV_per_atom": 26, "magnetic_order": "ferromagnetic"}, "notes_on_the_results": {"notes": ["The remaining notes are on the crystal's structure and ground state.", "Another structure of this formula, one from Alexandria in space group P4_2/mnm, lies 9 meV per atom below the crystal."]}, "run_times": {"this_property": ["Our DFT code, r²SCAN single point with Bader charges (9 atoms, 784 k-points, spin-polarised): 77 s on 16 vCPUs (AMD EPYC)."]}}